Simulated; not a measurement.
{"formula": "Ti4N3", "space_group": "I4/mmm", "property": "relaxed structure and formation energy", "method": {"name": "r²SCAN", "program": "dft", "known_error": "On compounds other than oxides and halides in our tests, it missed measured formation enthalpies by 0.06 eV per atom and volumes by 1.6% on average. Its competing phases and elements may have used one too. Put on one zero, their energies agreed within 0.13 meV per atom in nine of ten, but about one magnetic run in fifty ended in another state."}, "notes": ["A learned potential took the relaxation's first steps, and DFT finished it. No distortion of lower symmetry was looked for, except any that an order of spins or orbitals brings, so the crystal may be unstable against one.", "The hull is built from a list of measured and predicted phases of these elements, in the same method. Most of those were relaxed by a learned potential and then loosely by DFT, which in a few left the potential's cell as it was.", "In our tests the cohesive energies of 22 transition metals missed by 0.4 eV per atom on average, and a compound carries its elements' errors in proportion.", "The states at the Fermi level are averaged over about 0.1 eV.", "A label such as Ti1 counts that element's sites, in the structure's order.", "The formation energy is relative to ω-Ti (lower in r²SCAN than its usual form) and N₂ molecules."], "structure": {"cell": {"a": 4.207, "c": 8.501}, "sites": [["Ti", "4c", 0, 0.5, 0], ["Ti", "4e", 0, 0, 0.2351], ["N", "2a", 0, 0, 0], ["N", "4d", 0, 0.5, 0.25]], "relaxed_in": "r²SCAN", "before_relaxation": {"source": "a calculated one from the Alexandria database", "space_group": "I4/mmm", "cell": {"a": 4.229, "c": 8.538}, "sites": [["Ti", "4c", 0, 0.5, 0], ["Ti", "4e", 0, 0, 0.2352], ["N", "2a", 0, 0, 0], ["N", "4d", 0, 0.5, 0.25]]}}, "values": {"formation_energy_eV_per_atom": -1.727, "energy_above_hull_meV_per_atom": 42, "cohesive_energy_eV_per_atom": 6.46, "band_gap_eV": 0.0, "states_at_fermi_level_per_eV_per_atom": 0.52, "unenhanced_sommerfeld_coefficient_mJ_per_K2_per_mol_of_atoms": 1.23, "density_g_per_cm3": 5.15, "volume_Å3_per_atom": 10.75, "magnetic_order": "none", "dimensions_of_bonding": 3, "is_polar": false, "nearest_neighbours_Å": {"Ti–N": 2.0}, "neighbours": {"Ti1": "4 N (2 at 2.10 and 2 at 2.13 Å) and 12 Ti (4 at 2.90, 4 at 2.98 and 4 at 3.08 Å)", "Ti2": "5 N (1 at 2.00 and 4 at 2.11 Å) and 12 Ti (4 at 2.90, 4 at 2.99 and 4 at 3.08 Å)", "N1": "6 Ti (2 at 2.00 and 4 at 2.10 Å)", "N2": "6 Ti (4 at 2.11 and 2 at 2.13 Å)"}, "lowest_mixture_of_other_formulas": [{"formula": "Ti6N5", "space_group": "C2/m", "share_of_atoms": 0.786, "formation_energy_eV_per_atom": -1.854, "structure_is_from": "Alexandria"}, {"formula": "Ti2N", "space_group": "P4_2/mnm", "share_of_atoms": 0.214, "formation_energy_eV_per_atom": -1.458, "structure_is_from": "the Materials Project"}], "energy_above_that_mixture_meV_per_atom": 42}, "notes_on_the_results": {"notes": ["Through its 4 N, Ti1 shares edges with 4 Ti, and corners with 12 Ti (Ti–N–Ti 90 to 180°). Through its 5 N, Ti2 shares edges with 8 Ti, and corners with 9 Ti (Ti–N–Ti 93 to 180°).", "Another structure of this formula, one from Alexandria in space group Cmmm, lies 28 meV per atom below the crystal. That structure has a formation energy of −1.755 eV per atom and 10.7 Å³ per atom, and is listed with 7 atoms in its primitive cell. On its own mesh of k-points, that structure's gap is zero in r²SCAN.", "No lower state came from starting with parallel or opposed spins. The first, coarse run had moments, which died in the relaxation."]}, "run_times": {"relaxation_and_ground_state": ["The learned potential PET-MAD, first guess at the structure, which DFT may not use (7 atoms): 13 s on 4 vCPUs (AMD EPYC).", "r²SCAN single point, 11 runs: from 7 s (7 atoms, 432 k-points, spin-polarised, light settings) to 23 s (14 atoms, 216 k-points, spin-polarised, light settings) on 4 vCPUs (AMD EPYC), summing to 2.4 min.", "r²SCAN relaxation, 3 runs (7 atoms): from 7 s (1,152 k-points, 4 steps) to 11 s (600 k-points, spin-polarised, 5 steps) on 16 vCPUs (AMD EPYC), summing to 27 s.", "r²SCAN single point with band energies (7 atoms, 600 k-points, bands at 278 k-points): 13 s on 4 vCPUs (AMD EPYC).", "Together these used 19 vCPU-minutes."]}}